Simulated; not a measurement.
{"formula": "MgHfPt2Sb2", "space_group": "I-42d", "property": "Seebeck coefficient against doping and temperature", "of": {"carriers": "holes"}, "method": {"name": "Boltzmann equation at a constant relaxation time, on r²SCAN's bands with spin–orbit coupling", "program": "The DFT code and BoltzTraP2 26.3.1", "known_error": "In our tests on six undoped semimetals at 300 K, it had the wrong sign in four, and missed the measured coefficients by 9 to 177 μV/K. In later tests with the DFT code on ScAs and WSi₂, whose bands overlap by over 1 eV, it had the right signs, and missed their small coefficients by up to 7 μV/K. In our tests on 18 doped crystals with gaps under 1 eV in r²SCAN, it missed 76 measured coefficients by 24 μV/K in the median, and nine in ten by under 100."}, "notes": ["BoltzTraP2 interpolated the bands from 151 k-points that symmetry leaves distinct, and misses further points near the edges by about 2 meV.", "In an intermetallic compound of a transition metal, HSE06 can make the gap far too wide.", "Each mass is that of one parabolic band with as many holes and the same conductivity or Seebeck coefficient. Those are of the holes alone, and count the undoped crystal's own among them.", "The values without an axis are for grains of all orientations side by side.", "While one sign of carrier conducts, the coefficient depends on how the relaxation time changes with energy, and not on its length. The second set of values has scattering in proportion to the density of states, which in doped crystals missed measurements by more, nearly always falling short, and sometimes had the wrong sign.", "Doping only moves the Fermi level in the static crystal's bands, which is crude at 10²¹ per cm³. Phonon drag and polarons are left out, and whether the crystal can be so doped or so heated isn't calculated."], "caution": "Some of these results are doubtful; see the notes after them.", "values": {"net_doping_per_cm3": [1e+18, 1e+19, 1e+20, 1e+21], "seebeck_coefficient_microvolt_per_K": {"300 K": [56, 166, 79, 29], "600 K": [19, 128, 144, 59], "900 K": [35, 81, 181, 86]}, "seebeck_coefficient_with_scattering_by_density_of_states_microvolt_per_K": {"300 K": [-90, 37, 30, 7], "600 K": [-61, -48, 46, 16], "900 K": [-37, -35, 29, 25]}, "seebeck_coefficient_by_axis_microvolt_per_K": {"a": {"300 K": [106, 183, 82, 29], "600 K": [45, 158, 147, 58], "900 K": [48, 97, 186, 85]}, "c": {"300 K": [11, 144, 73, 30], "600 K": [-11, 87, 137, 61], "900 K": [17, 57, 172, 89]}}, "conductivity_over_relaxation_time_1e18_per_ohm_m_s": {"300 K": [0.32, 0.96, 6.4, 48], "600 K": [1.1, 1.3, 6.2, 47], "900 K": [2.4, 2.5, 6.2, 46]}, "conductivity_over_relaxation_time_by_axis_1e18_per_ohm_m_s": {"a": {"300 K": [0.23, 0.82, 6.3, 46], "600 K": [0.92, 1.1, 6.1, 46], "900 K": [2.1, 2.2, 6.0, 45]}, "c": {"300 K": [0.51, 1.2, 6.7, 50], "600 K": [1.6, 1.6, 6.5, 50], "900 K": [2.9, 3.0, 6.6, 49]}}, "undoped_seebeck_coefficient_microvolt_per_K": {"300 K": -27, "600 K": 5, "900 K": 30}, "undoped_seebeck_coefficient_with_scattering_by_density_of_states_microvolt_per_K": {"300 K": -102, "600 K": -61, "900 K": -37}, "undoped_seebeck_coefficient_by_axis_microvolt_per_K": {"a": {"300 K": 11, "600 K": 29, "900 K": 42}, "c": {"300 K": -58, "600 K": -22, "900 K": 12}}, "undoped_conductivity_over_relaxation_time_1e18_per_ohm_m_s": {"300 K": 0.33, "600 K": 1.1, "900 K": 2.4}, "undoped_conductivity_over_relaxation_time_by_axis_1e18_per_ohm_m_s": {"a": {"300 K": 0.22, "600 K": 0.92, "900 K": 2.1}, "c": {"300 K": 0.55, "600 K": 1.6, "900 K": 2.9}}, "undoped_carriers_of_each_sign_per_cm3": {"300 K": 1e+18, "600 K": 5.9e+18, "900 K": 1.7e+19}, "fermi_level_below_the_valence_band_top_eV": {"300 K": [-0.02, 0.03, 0.16, 0.47], "600 K": [-0.05, -0.01, 0.13, 0.46], "900 K": [-0.07, -0.04, 0.1, 0.45]}, "conductivity_mass_in_electron_masses": {"300 K": [0.26, 0.3, 0.44, 0.59], "600 K": [0.38, 0.39, 0.46, 0.6], "900 K": [0.44, 0.45, 0.48, 0.61]}, "seebeck_mass_in_electron_masses": {"300 K": [0.33, 0.37, 0.59, 0.97], "600 K": [0.49, 0.5, 0.64, 1.0], "900 K": [0.62, 0.63, 0.7, 1.0]}, "highest_power_factor_over_relaxation_time_1e10_W_per_m_K2_s": {"300 K": 4.3, "600 K": 16, "900 K": 35}, "doping_at_that_power_factor_per_cm3": {"300 K": 3e+20, "600 K": 1e+21, "900 K": 1e+21}, "seebeck_coefficient_at_that_power_factor_microvolt_per_K": {"300 K": 54, "600 K": 59, "900 K": 86}, "with_a_coefficient_of_at_least_100_microvolt_per_K": {"highest_power_factor_over_relaxation_time_1e10_W_per_m_K2_s": {"300 K": 3.6, "600 K": 15, "900 K": 34}, "doping_at_that_power_factor_per_cm3": {"300 K": 5e+19, "600 K": 3e+20, "900 K": 7e+20}, "seebeck_coefficient_at_that_power_factor_microvolt_per_K": {"300 K": 100, "600 K": 100, "900 K": 100}}, "gap_of_these_bands_eV": 0.04}, "structure": {"cell": {"a": 6.331, "c": 12.707}, "sites": [["Mg", "4a", 0, 0, 0], ["Hf", "4b", 0, 0, 0.5], ["Pt", "8d", 0.2638, 0.25, 0.125], ["Sb", "8c", 0, 0, 0.2447]], "relaxed_in": "r²SCAN", "starting_structure": "a calculated one from the Open Quantum Materials Database"}, "ground_state": {"method": "r²SCAN", "program": "dft", "energy_above_hull_meV_per_atom": 0, "magnetic_order": "none"}, "notes_on_the_results": {"notes": ["The undoped crystal's own electrons and holes change the coefficient by 10 μV/K or more up to 10¹⁹ per cm³ at 300 K, up to 10¹⁹ at 600 K and up to 10²⁰ at 900 K, and the second set's often at heavier doping and lower temperature too. Those values hang on the gap, and on giving electrons and holes the same relaxation time. HSE06 gives these bands a gap of 0.07 eV.", "The bands have a gap of 0.04 eV, against a gap or overlap of under 0.05 eV without spin–orbit coupling. A narrow gap or an overlap can change much with the method, and these results with it.", "Within 0.3 eV of their top, the valence bands have maxima at a point near k = (0.06, 0, 0) (4 valleys, in one spin–orbit branch) and at Γ (one valley, 0.16 eV lower). Here k is in the reciprocal axes of the conventional cell. Valleys with a barrier of under 15 meV between them count as one. Where the coupling parts the spins, a valley that is named for a point may lie beside it.", "If the real crystal has a gap, even HSE06 may leave it too narrow or closed, since the structure was relaxed without one, which can move the bonds that set it.", "The undoped values hang on the gap, and the coefficient above all on the assumption that electrons and holes have the same relaxation time. At 600 and 900 K the two sets disagree even in its sign, so the bands alone don't settle it.", "The highest power factor is sought among the dopings of 10¹⁷ to 10²¹ per cm³ that give the coefficient the carriers' own sign, and leave the Fermi level within 0.5 eV of the gap. At 600 and 900 K it is still rising at one of those limits. At 300, 600 and 900 K its coefficient is under 100 μV/K in size, so the carriers' own conduction of heat would leave a poor thermoelectric.", "The remaining notes are on the crystal's structure and ground state.", "The ground state's bands, in r²SCAN, touch or overlap only slightly, and that functional can close a real gap."]}, "run_times": {"this_property": ["r²SCAN+SOC single point with band energies, 4 runs (12 atoms, 200 k-points): from 22 s (bands at 20 k-points) to 65 s (bands at 76 k-points) on 16 vCPUs (AMD EPYC), summing to 2.8 min.", "BoltzTraP2, band interpolation and Boltzmann transport (12 atoms, 14 bands, 151 irreducible k-points): 8 s on 4 vCPUs (AMD EPYC).", "BoltzTraP2, band interpolation and search for valleys (12 atoms, 14 bands, 151 irreducible k-points): 6 s on 4 vCPUs (AMD EPYC).", "Together these used 45 vCPU-minutes."]}}